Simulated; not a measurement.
{"material": "amorphous SiO₂/largely crystalline HfO₂ with an oxide layer of 75% Sr and 25% Ta", "family": "dipole layers between amorphous silica and largely crystalline hafnia", "design": {"dopant": "Sr", "codopant": "Ta", "share": 25}, "added_cations_1e14_per_cm2": {"Sr": 5.44, "Ta": 1.81}, "method": "Learned potentials made this structure. NEP89 quenched the two films, and PET-MAD relaxed them, and then, with every mass set to 25 u, melted the middle of the stack at 5000 K, held it at 3200 K for 4.5 ps, cooled it to 1400 K in 9 ps and then to 100 K, and relaxed it. r²SCAN at 500 eV (PAW, Γ point, dipole correction) then relaxed it for up to 12 steps, towards 0.12 eV/Å. Atoms tagged 0 stayed where the potentials put them, and those tagged 2 moved as one body. The undoped stacks' and crystalline oxides' values were calculated beforehand in the DFT code, with the same PAW files. A threshold shift is the vacuum step of a blank, which is the same stack with a layer of HfO₂, less this stack's.", "check_against_measurements": "This method missed its check: for six elements, differences between mean shifts were 0.32 V off, where 0.25 was allowed and predicting no change gives 0.44. That supports a large change's direction, and not its size. The other quantities are unchecked. Measured with Sr alone, in other stacks: the most negative of five caps of unknown dose (Kirsch et al., Applied Physics Letters, 2008), whose shifts were 0.25 to 0.6 V in size (Sivasubramani et al., VLSI Symposium 2007).", "limits": "There is no silicon channel, gate metal or fixed charge, and the layer was put at the interface by hand. The potentials have no explicit long-range electrostatics. PET-MAD's energies favour large dipoles more than r²SCAN's do, so it probably exaggerates differences between layers. The slab's free faces can set its gap. The melt's height is fixed by an assumed volume for each oxide, which the added thickness mostly repeats.", "note": "This is one small glass. Its step scatters from glass to glass by 0.6 to 1.2 V, depending on the layer, so only the mean of many is a prediction. A state's shares are as the DFT code divides it among the atoms, and another division would give other shares.", "zero_of_the_shifts": "The blank only adds HfO₂ to HfO₂, which should shift nothing, yet its vacuum step lies 0.26 ± 0.05 V from that of the stack with no layer, for an unknown cause. So the zero of these shifts is unsure by about that much, and those from the blank were mostly more negative than the measured ones.", "threshold_shift_of_all_cells_V": {"mean": -0.908, "standard_error": 0.078, "cells": 128, "mean_from_the_stack_with_no_layer": -0.643}, "r2SCAN": {"vacuum_step_hafnia_less_silica_eV": -0.551, "slab_gap_eV": 3.623, "highest_filled_state_shares": {"Si": 0.0, "O": 0.95, "Hf": 0.04, "Sr": 0.0, "Ta": 0.0}, "lowest_empty_state_shares": {"Si": 0.02, "O": 0.56, "Hf": 0.08, "Sr": 0.22, "Ta": 0.11}, "threshold_shift_V": -0.41, "largest_force_left_eV_per_angstrom": 0.064, "dopants": {"Sr": {"effective_coordination_number": 5.21, "oxygen_bond_angstrom": 2.547, "share_of_its_oxygens_on_Si": 0.59, "share_of_its_oxygens_on_Hf": 0.59}, "Ta": {"effective_coordination_number": 4.67, "oxygen_bond_angstrom": 1.932, "share_of_its_oxygens_on_Si": 0.18, "share_of_its_oxygens_on_Hf": 0.73}}, "Si_O_Si_bridges": 41, "oxygens_on_one_Si": 14, "O_O_bonds": 0}, "structure_from_the_learned_potentials": {"cell_angstrom": [10.5, 10.5, 29.0], "elements": "Si O Si O O Si Si O Si O O O O Si O Si O O O O Si O Si O O Si Si Si O O O O Si O O Si O O O Si O O O Si O Si O O O O O O O Si Si O O O O O O O Si Si Si O Si O O Si O O Hf Hf Hf Hf Hf O O O Hf Hf O Hf Hf O O O O O O Hf O O O O O O Hf Hf O Hf O O O O O O Hf O O O Hf O Hf O Hf Hf O O O O O Hf O Hf O O O O O Hf Hf O Hf Hf O O O O O O O O Sr O O Sr Sr O Ta O Sr Sr O Sr O Ta O O O O O", "tags": "1111001010010000000001011110000101010010101000101011001100011111111100112221222221112211211212121111121211121212221211212212121212211221211121221111111111111111111", "positions_angstrom": [[7.294, 4.819, 9.009], [4.998, 2.98, 12.256], [1.022, 2.953, 12.494], [1.499, 9.258, 12.562], [0.617, 8.298, 5.63], [5.634, 7.336, 8.311], [5.624, 4.24, 11.519], [6.863, 6.361, 8.76], [7.498, 9.812, 15.702], [8.092, 10.269, 7.707], [0.619, 5.64, 5.766], [4.801, 7.665, 9.668], [3.835, 1.949, 5.14], [0.667, 4.243, 6.596], [4.625, 6.351, 7.485], [8.202, 0.136, 6.112], [4.425, 3.103, 7.382], [7.179, 9.641, 5.3], [0.771, 4.534, 8.194], [8.822, 2.155, 8.341], [4.677, 1.736, 8.22], [6.23, 4.06, 9.996], [8.435, 2.931, 6.974], [1.908, 8.802, 9.914], [6.751, 4.896, 12.545], [3.883, 6.629, 10.517], [2.765, 1.257, 10.577], [1.352, 7.004, 6.226], [7.817, 1.752, 5.989], [5.42, 7.312, 5.139], [9.778, 3.491, 6.274], [9.904, 9.439, 9.939], [3.579, 0.453, 5.783], [9.159, 9.96, 12.396], [2.006, 3.444, 6.163], [2.564, 9.068, 11.369], [9.753, 10.49, 5.632], [1.272, 7.04, 7.86], [3.218, 7.6, 11.694], [5.799, 8.831, 5.705], [3.456, 10.43, 11.309], [2.869, 7.014, 5.678], [2.256, 2.28, 11.701], [7.788, 0.97, 8.755], [6.238, 1.427, 8.544], [0.658, 9.84, 6.128], [8.673, 4.819, 9.877], [2.009, 0.063, 5.573], [0.419, 6.065, 10.296], [0.725, 9.852, 7.737], [7.946, 0.559, 10.299], [8.938, 10.292, 15.014], [3.978, 0.544, 7.361], [3.627, 3.347, 5.986], [9.769, 5.13, 11.026], [1.403, 0.789, 9.815], [5.976, 8.555, 7.298], [4.214, 4.76, 5.387], [7.401, 4.099, 7.497], [1.818, 4.083, 13.455], [9.472, 5.97, 12.349], [3.86, 1.892, 9.609], [6.642, 4.589, 14.171], [1.325, 5.868, 8.974], [8.583, 9.653, 10.883], [7.572, 8.463, 10.988], [0.808, 9.852, 9.317], [0.01, 3.733, 11.506], [4.566, 9.791, 5.222], [4.319, 6.324, 5.882], [0.279, 1.831, 13.408], [2.819, 5.842, 9.593], [6.839, 4.431, 22.33], [9.426, 2.678, 23.428], [4.176, 9.68, 23.421], [5.22, 6.162, 19.75], [9.428, 9.678, 23.426], [8.279, 0.932, 23.854], [5.43, 6.179, 21.845], [2.708, 6.18, 22.041], [1.592, 4.431, 22.332], [7.909, 7.897, 18.568], [6.6, 4.532, 20.2], [10.491, 6.159, 19.717], [9.425, 6.177, 23.428], [5.47, 4.434, 23.804], [6.613, 9.623, 18.47], [4.04, 4.494, 19.956], [0.219, 7.933, 23.794], [0.104, 8.279, 14.666], [9.066, 6.15, 18.192], [1.592, 7.932, 22.324], [1.375, 7.974, 20.23], [8.278, 4.431, 23.856], [6.617, 7.839, 20.191], [0.219, 4.426, 23.802], [7.189, 3.128, 14.538], [1.29, 0.895, 20.089], [2.67, 7.839, 18.66], [2.604, 4.414, 18.382], [4.133, 0.764, 19.686], [6.841, 7.926, 22.326], [4.104, 7.97, 20.142], [2.705, 2.683, 22.044], [6.523, 0.903, 20.202], [7.231, 5.867, 14.923], [6.594, 6.198, 18.174], [0.181, 2.673, 21.846], [5.066, 2.669, 19.677], [7.96, 6.177, 22.034], [9.39, 7.998, 19.9], [5.426, 2.689, 21.845], [6.842, 0.931, 22.326], [2.705, 9.682, 22.033], [0.037, 9.801, 19.742], [5.468, 0.932, 23.793], [0.043, 2.66, 19.644], [7.74, 1.01, 18.549], [8.279, 7.924, 23.854], [1.352, 4.433, 20.155], [7.955, 2.683, 22.04], [3.029, 7.935, 23.851], [9.222, 9.874, 18.07], [4.176, 2.682, 23.431], [1.373, 6.236, 18.247], [1.59, 0.931, 22.327], [9.271, 0.99, 19.929], [3.029, 0.929, 23.852], [2.637, 4.53, 16.162], [0.178, 9.682, 21.84], [5.47, 7.931, 23.797], [0.126, 10.241, 13.674], [7.891, 4.442, 18.638], [3.028, 4.434, 23.861], [4.177, 6.182, 23.43], [10.331, 9.21, 16.426], [5.428, 9.677, 21.838], [6.592, 2.764, 18.366], [3.676, 2.032, 15.023], [1.221, 2.914, 18.059], [0.185, 6.176, 21.847], [9.334, 4.385, 19.998], [0.219, 0.926, 23.8], [7.952, 9.678, 22.044], [1.092, 6.713, 13.112], [9.019, 2.735, 18.002], [4.03, 9.258, 18.021], [9.215, 2.276, 15.581], [7.816, 7.525, 13.126], [3.898, 2.891, 18.067], [5.121, 9.667, 19.684], [1.206, 9.18, 17.939], [5.716, 1.266, 13.75], [5.552, 7.032, 16.145], [0.798, 0.227, 15.662], [2.697, 0.927, 17.469], [4.976, 4.743, 14.576], [3.341, 3.773, 14.687], [7.988, 8.411, 16.469], [4.589, 5.507, 11.398], [7.225, 0.705, 16.502], [6.356, 9.37, 14.663], [3.919, 6.299, 18.074]]}, "structure_after_r2SCAN": {"cell_angstrom": [10.5, 10.5, 29.0], "elements": "Si O Si O O Si Si O Si O O O O Si O Si O O O O Si O Si O O Si Si Si O O O O Si O O Si O O O Si O O O Si O Si O O O O O O O Si Si O O O O O O O Si Si Si O Si O O Si O O Hf Hf Hf Hf Hf O O O Hf Hf O Hf Hf O O O O O O Hf O O O O O O Hf Hf O Hf O O O O O O Hf O O O Hf O Hf O Hf Hf O O O O O Hf O Hf O O O O O Hf Hf O Hf Hf O O O O O O O O Sr O O Sr Sr O Ta O Sr Sr O Sr O Ta O O O O O", "tags": "1111001010010000000001011110000101010010101000101011001100011111111100112221222221112211211212121111121211121212221211212212121212211221211121221111111111111111111", "positions_angstrom": [[7.263, 4.814, 8.998], [4.955, 3.014, 12.245], [0.972, 2.966, 12.389], [1.475, 9.284, 12.545], [0.617, 8.298, 5.63], [5.634, 7.336, 8.311], [5.597, 4.254, 11.492], [6.863, 6.361, 8.76], [7.345, 9.866, 15.525], [8.092, 10.269, 7.707], [0.619, 5.64, 5.766], [4.773, 7.673, 9.649], [3.835, 1.949, 5.14], [0.667, 4.243, 6.596], [4.625, 6.351, 7.485], [8.202, 0.136, 6.112], [4.425, 3.103, 7.382], [7.179, 9.641, 5.3], [0.771, 4.534, 8.194], [8.822, 2.155, 8.341], [4.677, 1.736, 8.22], [6.189, 4.054, 9.967], [8.435, 2.931, 6.974], [1.912, 8.8, 9.908], [6.743, 4.907, 12.488], [3.86, 6.648, 10.514], [2.756, 1.26, 10.564], [1.352, 7.004, 6.226], [7.817, 1.752, 5.989], [5.42, 7.312, 5.139], [9.778, 3.491, 6.274], [9.902, 9.397, 9.895], [3.579, 0.453, 5.783], [9.104, 9.819, 12.324], [2.006, 3.444, 6.163], [2.551, 9.083, 11.368], [9.753, 10.49, 5.632], [1.272, 7.04, 7.86], [3.223, 7.626, 11.705], [5.799, 8.831, 5.705], [3.442, 10.443, 11.304], [2.869, 7.014, 5.678], [2.25, 2.324, 11.646], [7.788, 0.97, 8.755], [6.238, 1.427, 8.544], [0.658, 9.84, 6.128], [8.641, 4.81, 9.847], [2.009, 0.063, 5.573], [0.36, 6.107, 10.265], [0.725, 9.852, 7.737], [7.962, 0.537, 10.283], [8.79, 10.33, 14.848], [3.978, 0.544, 7.361], [3.627, 3.347, 5.986], [9.73, 5.141, 10.986], [1.387, 0.78, 9.818], [5.976, 8.555, 7.298], [4.214, 4.76, 5.387], [7.401, 4.099, 7.497], [1.704, 4.119, 13.354], [9.43, 5.95, 12.328], [3.852, 1.89, 9.597], [6.581, 4.666, 14.121], [1.3, 5.876, 8.976], [8.556, 9.59, 10.798], [7.533, 8.408, 10.817], [0.806, 9.841, 9.312], [-0.026, 3.729, 11.384], [4.566, 9.791, 5.222], [4.319, 6.324, 5.882], [0.212, 1.826, 13.258], [2.781, 5.847, 9.62], [6.61, 4.552, 22.146], [9.197, 2.798, 23.245], [3.947, 9.801, 23.237], [4.998, 6.281, 19.573], [9.2, 9.798, 23.242], [8.05, 1.052, 23.67], [5.201, 6.299, 21.662], [2.479, 6.301, 21.857], [1.363, 4.552, 22.149], [7.688, 8.01, 18.417], [6.371, 4.641, 20.005], [10.275, 6.278, 19.536], [9.196, 6.297, 23.244], [5.241, 4.554, 23.621], [6.372, 9.731, 18.26], [3.811, 4.623, 19.781], [-0.009, 8.054, 23.611], [0.037, 8.329, 14.607], [8.852, 6.274, 18.029], [1.364, 8.052, 22.141], [1.15, 8.073, 20.053], [8.049, 4.552, 23.673], [6.384, 7.975, 20.011], [-0.01, 4.547, 23.618], [7.144, 3.229, 14.538], [1.061, 1.022, 19.889], [2.459, 7.959, 18.503], [2.391, 4.542, 18.212], [3.91, 0.89, 19.544], [6.612, 8.046, 22.142], [3.877, 8.095, 19.975], [2.476, 2.804, 21.861], [6.303, 1.0, 20.008], [7.132, 5.975, 14.844], [6.38, 6.319, 18.003], [-0.048, 2.794, 21.663], [4.851, 2.798, 19.502], [7.731, 6.297, 21.851], [9.164, 8.117, 19.74], [5.198, 2.81, 21.661], [6.614, 1.051, 22.143], [2.476, 9.802, 21.849], [-0.196, 9.922, 19.58], [5.24, 1.053, 23.61], [-0.184, 2.782, 19.458], [7.515, 1.121, 18.36], [8.05, 8.044, 23.67], [1.127, 4.549, 19.964], [7.726, 2.803, 21.856], [2.8, 8.055, 23.668], [8.985, 9.979, 17.914], [3.947, 2.803, 23.247], [1.155, 6.359, 18.059], [1.361, 1.051, 22.143], [9.037, 1.111, 19.745], [2.8, 1.05, 23.668], [2.52, 4.682, 15.985], [-0.051, 9.802, 21.657], [5.241, 8.052, 23.614], [0.038, 10.26, 13.592], [7.671, 4.553, 18.453], [2.8, 4.555, 23.678], [3.949, 6.302, 23.247], [10.122, 9.272, 16.321], [5.199, 9.797, 21.654], [6.367, 2.866, 18.18], [3.52, 2.126, 14.961], [0.98, 3.061, 17.849], [-0.044, 6.297, 21.664], [9.105, 4.498, 19.809], [-0.01, 1.046, 23.617], [7.723, 9.799, 21.86], [1.007, 6.738, 13.11], [8.8, 2.836, 17.831], [3.787, 9.392, 17.855], [9.203, 2.347, 15.485], [7.727, 7.546, 13.01], [3.671, 3.005, 17.906], [4.902, 9.794, 19.508], [0.98, 9.302, 17.812], [5.638, 1.368, 13.85], [5.361, 7.118, 15.979], [0.585, 0.321, 15.57], [2.442, 1.039, 17.375], [4.906, 4.814, 14.472], [3.252, 3.856, 14.562], [7.828, 8.483, 16.305], [4.574, 5.529, 11.383], [7.052, 0.779, 16.285], [6.196, 9.418, 14.497], [3.708, 6.428, 17.901]]}, "run_times": ["melt and quench of 2 cells with the learned potential PET-MAD, 64 runs (163 atoms): 2,571 to 5,003 s each on 4 vCPUs (AMD EPYC, Intel Xeon).", "r²SCAN relaxation, 128 runs (163 atoms): 130 to 856 s each on 16 vCPUs (AMD EPYC, Intel Xeon).", "HSE06 single point, 4 runs (163 atoms): 419 to 709 s each on 16 vCPUs (AMD EPYC, Intel Xeon)."]}